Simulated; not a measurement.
{"formula": "Tl2GeSe3", "space_group": "P-1", "property": "point defect", "of": {"defect": "interstitial Se"}, "method": {"name": "r²SCAN+rVV10 supercell at one k-point, searched from several starting structures in PBEsol, corrected for its size, and set against HSE06's band edges", "program": "VASP 6.6.1, with our DFT code for the band edges and the permittivity, and pydefect 0.10.1 for the correction"}, "notes": ["Charges from +6 to −2 were calculated, in a supercell of 48 atoms whose images lie 11.2 Å apart. There, at one mean-value k-point, away from Γ, VASP relaxed 29 defect structures with PBEsol, and then, with r²SCAN+rVV10, the best at each charge that the defect held. A relaxation stops, often at its first step in the second functional, once it is predicted to gain under 4 meV more in the first or 8 meV in the second, and that gain is counted. One that runs out of steps may have up to 50 meV left. The size correction (after Kumagai and Oba) uses a static permittivity of 15 to 28 by axis.", "Each charge's spin was chosen at a k-point that splits degenerate levels, and in PBEsol unless another came close there, so a higher one may be the true one. Only its likeliest places were calculated, so a lower one may have been missed. Only the nearest neighbours are listed, so longer bonds may be left out.", "The remaining notes are on the crystal's structure and ground state.", "The gap in r²SCAN+rVV10 is typically 20 to 30% too narrow, by our tests."], "caution": "Some of these results are doubtful; see the notes after them.", "structure": {"cell": {"a": 6.893, "b": 6.885, "c": 8.728, "alpha": 91.09, "beta": 110.97, "gamma": 113.61}, "sites": [["Tl", "2i", 0.1126, 0.4422, 0.3322], ["Tl", "2i", 0.2503, 0.1778, 0.8938], ["Ge", "2i", 0.4318, 0.0483, 0.3126], ["Se", "2i", 0.2245, 0.9656, 0.4932], ["Se", "2i", 0.2357, 0.7755, 0.0794], ["Se", "2i", 0.4842, 0.6025, 0.7353]], "relaxed_in": "r²SCAN+rVV10", "starting_structure": "a calculated one from the Materials Project"}, "values": {"stable_charges": null, "transition_levels": null, "formation_energy_with_fermi_level_at_valence_band_top_eV": null, "formation_energy_with_fermi_level_in_mid_gap_eV": null}, "ground_state": {"method": "r²SCAN+rVV10", "program": "our DFT code", "energy_above_hull_meV_per_atom": 0, "magnetic_order": "none"}, "notes_on_the_results": {"notes": ["The band edges are HSE06's, by our DFT code, 1.6 eV apart. Aligned by the mean electrostatic potential, HSE06's valence-band top lies 0.14 eV below r²SCAN+rVV10's, and its conduction-band bottom 0.21 eV above r²SCAN+rVV10's, whose gap is 1.25 eV with the supercell's settings. These values leave out spin–orbit coupling, which narrows the ground state's gap by 0.04 eV. Unless it is said below, a deep level stays put while those edges move, so its depth changes by that edge's shift.", "The defect's levels aren't settled, since at a charge of +4, +3 and −2 the whole cell rearranged. Started from the same rearrangement, the perfect supercell gains nothing that matters in PBEsol, so the rearrangement is the defect's own, and reaches too far for this cell.", "The study goes on without counting those runs of the defect, so none of the numbers below is settled. That leaves no calculated state at a charge of +4, +3 and −2, though one there may be stable. It may lie far lower, so any formation energy below may be far too high, and any charge beyond those that were calculated is a guess. As the Fermi level rises through the gap, the defect's charge goes from +2 to 0. (+2/0) lies 0.22 eV above the valence-band top and 1.38 eV below the conduction-band bottom. It takes more than one electron at once, but there the charge +1 lies 0.03 eV higher, so near that a negative U isn't shown.", "At a charge of 0, it has 2 Se at 2.49 to 2.81 Å and 2 Tl at 2.94 to 3.02 Å. At a charge of +2, it has 3 Se at 2.39 to 2.84 Å, and one Tl atom has moved 0.8 Å away from it.", "Formation energy, not settled: 0.87 eV with the Fermi level in mid-gap (0.43 eV at the valence-band top and 0.87 eV at the conduction-band bottom), under the conditions of growth that favour the defect most, with a chemical potential, counted from the element at 0 K, of −0.06 eV for Se, in equilibrium with solid Tl₂GeSe₄ (structure by analogy). Under the conditions that favour it least, it costs 0.40 eV more.", "At a charge of +2 the defect can capture an electron from the conduction-band bottom, which frees 1.35 eV. Its luminescence isn't settled, since its levels aren't, so these numbers are only for information. The atoms then move, by 19.7 amu^½ Å in mass-weighted distance, and give 0.94 eV to phonons, so the emission peaks at 0.41 eV. Of that relaxation, 0.16 eV is the correction for the cell's size, mostly for the ions' polarisation beyond it. The motion and its forces are only those within the cell. By the forces that set off that motion, the phonons' mean energy is 11 meV, and so the Huang–Rhys factor is 88. That makes the band 0.24 eV wide at half its height in the cold, and 0.52 eV at 300 K. The two states' parabolas cross 0.04 eV up, which is the classical barrier to capture without light. Any error in HSE06's gap passes into these energies. This capture is at the level (+2/+1), 0.25 eV above the valence-band top and 1.35 eV below the conduction-band bottom. That isn't among the levels above, since the state at a charge of +1 misses being stable by 0.03 eV where it comes nearest. In that state, with one unpaired electron and 33% of the atoms' spin on one Se, it has 2 Se at 2.41 to 2.89 Å, and one Tl atom has moved 0.7 Å away from it.", "At a charge of +6, +5, +4, +3, +2, 0 and −2 at least one starting structure didn't settle, or rearranged the whole cell, and is left out. That near the valence-band top, and at so high a charge, (+2/0) may not lie in the gap at all, given the error of the correction for the cell's size.", "These further numbers aren't settled. States at a charge of +4 and −2 aren't counted, since the whole cell rearranged. If they are counted, then by r²SCAN+rVV10's own states, at +4, +2, +1, 0 and −2, (0/−2) lies 0.57 eV below the conduction-band bottom, and the uncounted state at a charge of +4 misses being stable by 0.70 eV. A carrier in a wide orbital is counted from its band edge there, and moves with it from r²SCAN to HSE06. The energy of so spread a hole depends on the cell. At its one k-point, the perfect crystal's highest filled level lies 0.28 eV below the valence-band top."], "on_the_method": {"known_error": "This sort of defect wasn't checked systematically, but donors' levels deeper than 0.1 eV were 0.4 eV from measured ones on average, and anion vacancies' 0.6 eV; formation energies were 0.5 eV off for Schottky and Frenkel pairs, nearly all in halides, and a like calculation of neutral oxygen vacancies was 0.8 eV off."}}, "run_times": {"this_property": ["Our DFT code, r²SCAN single point (12 atoms, 36 k-points): 15 s on 4 vCPUs (AMD EPYC).", "Our DFT code, r²SCAN single point (12 atoms, 120 k-points): 12 s on 16 vCPUs (AMD EPYC).", "Our DFT code, r²SCAN single point with band energies, 3 runs (12 atoms, 36 k-points): from 11 s (bands at 75 k-points) to 15 s (bands at 106 k-points) on 16 vCPUs (AMD EPYC), summing to 39 s.", "Our DFT code, HSE06 single point with band energies (12 atoms, 48 k-points, bands at 5 k-points): 2.6 min on 32 vCPUs (Intel Xeon).", "Our DFT code, r²SCAN single point with band energies (12 atoms, 60 k-points, bands at 4 k-points): 34 s on 4 vCPUs (Intel Xeon).", "Our DFT code, r²SCAN DFPT Γ-point phonons, permittivity and Born charges with their ground state (12 atoms, 80 k-points, 180-point k-mesh for the density and further k-points of its own for the field's response): 2.4 min on 16 vCPUs (AMD EPYC).", "Our DFT code, r²SCAN DFPT Γ-point phonons with their ground state (12 atoms, 280 k-points): 3.2 min on 16 vCPUs (AMD EPYC).", "pydefect, finite-size charge corrections, 31 runs: 2 to 3 s each on 4 vCPUs, summing to 68 s.", "Its runs, timed or not, include those on the perfect crystal, and any on an element, but not those behind its hull of competing phases."]}}